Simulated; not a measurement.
{"subject": "cubic SrTiO₃ with La on 6.25% of the Sr sites (1.0×10²¹ cm⁻³)", "series": ["Dopants on 6.25% of the Sr sites of cubic SrTiO₃ (1.0×10²¹ cm⁻³)", "La on Sr in cubic SrTiO₃"], "host": {"name": "cubic SrTiO₃", "space_group": "Pm-3m", "conventional_vectors_ang": {"a": [3.907, 0.0, 0.0], "b": [0.0, 3.907, 0.0], "c": [0.0, 0.0, 3.907]}, "about": "Its lattice was relaxed beforehand in our DFT code, with r²SCAN. It's kept cubic, as at room temperature, though its octahedra would turn at 0 K.", "conduction_edge_at": "Γ", "valence_edge_at": "R"}, "cell": {"about": "One neutral dopant in a periodic cell with the undoped lattice, so the dopants form an ordered array, all of them substitutional, with no pairs, clusters or compensating defects. It doesn't show whether so much can be dissolved, or how much of it would be active in a real sample. In particular, one neutral dopant can't form a negative DX centre by taking another's electron.", "formula": "Sr15Ti16O48La", "nearest_dopants_apart_ang": 11.1, "vectors_ang": [[0.0, 7.813, 7.813], [7.813, 0.0, 7.813], [7.813, 7.813, 0.0]]}, "structure": {"method": "r²SCAN in VASP 6.6.1 (our patched build), on a k-mesh of 3×3×3, through Γ, with our own optimiser. PBEsol first relaxed 6 starts with no symmetry in a cell of 80 atoms: the dopant on its site, with its neighbours moved out or in, with a bond broken in either of two ways, and shaken. r²SCAN then relaxed the lowest few there, each with the symmetry that it nearly had, and the best once more with no symmetry and a bond stretched. A form with less symmetry is taken only if it's lower by about 0.03 eV. In r²SCAN, a dopant whose valence differs from the replaced atom's began with a moment, and unless one is given lost it, or was lower without it. A hybrid's own relaxation, which wasn't run, might trap a carrier that this leaves free.", "site": "Sr site, beside 12 O", "point_group": "m-3m", "keeps_the_site's_symmetry": true, "dopant's_move_ang": 0.0, "bonds_ang": ["O 2.716", "O 2.716", "O 2.716", "O 2.716", "O 2.716", "O 2.716", "O 2.716", "O 2.716", "O 2.716", "O 2.716", "O 2.716", "O 2.716"], "the_replaced_atom's_bonds_ang": ["O 2.762", "O 2.762", "O 2.762", "O 2.762", "O 2.762", "O 2.762", "O 2.762", "O 2.762", "O 2.762", "O 2.762", "O 2.762", "O 2.762"], "atoms_near_the_dopant_ang": ["La 0.000 0.000 0.000", "O 0.000 1.920 1.920", "O 1.920 0.000 1.920", "O 1.920 1.920 0.000", "O -1.920 -1.920 0.000", "O -1.920 0.000 -1.920", "O -1.920 0.000 1.920", "O -1.920 1.920 0.000", "O 0.000 -1.920 -1.920", "O 0.000 -1.920 1.920", "O 1.920 -1.920 0.000", "O 0.000 1.920 -1.920", "O 1.920 0.000 -1.920", "Ti 1.963 1.963 1.963", "Ti -1.963 -1.963 1.963", "Ti -1.963 1.963 -1.963", "Ti -1.963 1.963 1.963", "Ti 1.963 -1.963 -1.963", "Ti 1.963 -1.963 1.963", "Ti 1.963 1.963 -1.963", "Ti -1.963 -1.963 -1.963", "Sr 0.000 0.000 3.913", "Sr 0.000 3.913 0.000", "Sr -3.913 0.000 0.000", "Sr 3.913 0.000 0.000", "Sr 0.000 -3.913 0.000", "Sr 0.000 0.000 -3.913"], "notes": ["Some starts went lower by distorting the host throughout the cell, and those forms weren't taken."]}, "lattice_strain": {"method": "r²SCAN in VASP 6.6.1 (our patched build): the doped cell's stress, less the undoped cell's and corrected for the plane waves' cutoff and the forces left on its atoms, over the host's stiffness. This is the strain that would free the cell, to first order, averaged over the dopant's orientations. It includes the free carriers' own effect. The bands below are at the undoped lattice, and the gap's further change is the undoped host's under this strain, in r²SCAN.", "known_error": "Against measured lattices, for 17 dopants in Si, Ge, diamond, GaAs, GaSb and two oxides, the median error in the strain over the dopants' density was 0.25 Å³, or 9%, with every sign right, which passed our check. In those oxides, Nb's in SrTiO₃ was 1% too large, and Sn's in In₂O₃ 37% too small. It has no layered host.", "mean_linear_strain_percent": 0.046, "linear_strain_over_the_dopants'_density_ang3": 0.44, "gap's_further_change_eV": -0.003}, "bands": {"method": "Each method is a self-consistent run in VASP 6.6.1 (our patched build) on the structure above, with a Gaussian smearing of 0.08 eV and no spin–orbit coupling. Our own script unfolds its orbitals by projecting them on the host's Bloch states. A doped cell's band edge is where most of the weight of the host's edge state has gone, so the dopant's own states may lie in the gap beyond it. Where the dopant splits degenerate states, an edge or valley is the mean of those that fold onto one k-point of the cell. Changes are from the same cell with no dopant, and an edge's own shift is against the mean potential at the cores of the host's atoms beyond the dopant's neighbours. A share on an atom is that of the weight within all the atoms' spheres. Carriers count as free where over half of their orbital (or 35%, if that gives a whole number of them) lies on the host's few states nearest the edge, or nearly all on its nearest dozen, and the edge itself holds some. Two filled orbitals that share one such state evenly count as one. The plane waves reach 430 eV, with the PAW files La_GW, O_GW, Sr_sv and Ti_sv. The undoped host's Fermi surface for that many carriers comes from fine k-meshes of its primitive cell, in the same method, at 0 K, and gives the rigid bands' values. The unfolded band's shift and slope at 4 pairs of k-points then give the values with the dopant, and those with the same carriers in a uniform background in its place. Those points lie away from the array's Bragg planes, on HSE06's surface for the nearest of 0.5, 1, 2 or 3 carriers in the cell. An ordered array also slows an orbital just by mixing in the host's states that it folds nearby, as a random alloy wouldn't. So the slope is divided by that which the same mixture of up to 14 of the nearest would have in the rigid bands. The Fermi level and the edges keep the array's repulsion between those states, except among nearly level ones, whose mean is taken. The optical mass is ne²/ε₀ωp², with ωp unscreened, so a measured plasma edge lies lower by about √ε∞. It has no enhancement by phonons. None of these functionals has the carriers' dynamical screening, which narrows a real doped crystal's gap, and only the hybrid has part of their exchange. Levels are from the doped cell's valence edge, and their ranges are over the k-points that were run. The dopant's own are the states with over a quarter of their weight on it, within the energies that were looked at.", "known_error": "The masses missed our check against measured plasma energies: for 10 pairs of host and dopant, HSE06's median error was 32%, and the meta-GGAs' 19 to 34%. In HSE06, Mo in In₂O₃ got no mass, and counts as a miss. P in Ge was within 1%, Sn in In₂O₃ about 10% too light, C in GaAs 45% too heavy, and Nb in SrTiO₃ 65% too light. Two labs' masses for Al in ZnO themselves differ by a factor of 1.8. The rise of the absorption edge, or of the Fermi level over the valence edge, missed our check: for 10 donors in oxides and GaN, HSE06's was always above the measured one, by a median of 0.24 eV, or 82%, and the meta-GGAs' by 0.23 to 0.29 eV. It had the right order in 39 of the 41 pairs of one lab's samples that differ by over 0.05 eV. The gap's narrowing by carriers missed our check: for Si in β-Ga₂O₃ and Zn in GaAs, HSE06 gave only about 12% of that inferred from measurements, and the meta-GGAs about 5%. In our tests on F in ZnO and Al in Si, a cutoff of 620 eV with finer grids moved the meta-GGAs' change of gap, Fermi level and mass by at most 1%. For Al in 54 atoms of Si, a finer k-mesh moved HSE06's by 3%, 1% and under 1%. The array's shape matters. For 147 dopants in two shapes of cell, scaled to one concentration, r²SCAN's change of gap differed by a median of 0.012 eV (28% of it), and for one in ten by over 0.04 eV, or more than its own size. Between two shapes of cell, for 120 donors and acceptors in r²SCAN, the dopant's effect on the Fermi level differed by a median of 0.006 eV (2% of its depth), and for one in ten by over 0.04 eV (9%). Its effect on the mass differed by under 4% of the mass for nine in ten.", "HSE06, a screened hybrid": {"k_mesh": "2×2×2, through Γ", "spin": "It was run without spin.", "outcome": "Each dopant gives 1 free electron to the host's conduction band, or 1.0×10²¹ cm⁻³.", "undoped_gap_eV": 3.306, "gap_change_eV": 0.082, "conduction_edge": {"shift_eV": 0.02, "weight_kept_percent": 100, "on_the_dopant_percent": 0.3}, "valence_edge": {"shift_eV": -0.062, "weight_kept_percent": 99, "on_the_dopant_percent": 0.2}, "free_electrons": {"with_the_dopant": {"fermi_level_above_the_conduction_edge_eV": 0.177, "fermi_level_above_the_valence_edge_eV": 3.565, "optical_mass_in_electron_masses": 0.685, "unscreened_plasma_energy_eV": 1.45}, "undoped_in_a_uniform_background": {"gap_change_eV": 0.056, "fermi_level_above_the_conduction_edge_eV": 0.178, "optical_mass_in_electron_masses": 0.678, "unscreened_plasma_energy_eV": 1.46}, "undoped_with_rigid_bands": {"fermi_level_above_the_conduction_edge_eV": 0.167, "optical_mass_in_electron_masses": 0.688, "unscreened_plasma_energy_eV": 1.45, "states_at_the_fermi_level_per_eV_cm3": 1.1e+22}}, "band_at_the_fermi_surface": {"slope_over_the_undoped_band's": 1.0, "at_each_pair_of_k_points": [1.01, 1.0, 1.0, 1.0], "with_only_the_seven_nearest_put_down_to_the_array": 1.0, "with_the_array's_own_slowing": 1.0, "weight_kept_percent": 99, "on_the_dopant_percent": 0.3, "on_the_replaced_atom_when_undoped_percent": 0.1}}, "r²SCAN, a meta-GGA": {"k_mesh": "6×6×6, through Γ", "spin": "It was run without spin.", "outcome": "Each dopant gives 1 free electron to the host's conduction band, or 1.0×10²¹ cm⁻³.", "undoped_gap_eV": 2.279, "gap_change_eV": 0.116, "conduction_edge": {"shift_eV": 0.058, "weight_kept_percent": 100, "on_the_dopant_percent": 0.2}, "valence_edge": {"shift_eV": -0.058, "weight_kept_percent": 99, "on_the_dopant_percent": 0.3}, "free_electrons": {"with_the_dopant": {"fermi_level_above_the_conduction_edge_eV": 0.151, "fermi_level_above_the_valence_edge_eV": 2.546, "optical_mass_in_electron_masses": 0.746, "unscreened_plasma_energy_eV": 1.39}, "undoped_in_a_uniform_background": {"gap_change_eV": 0.088, "fermi_level_above_the_conduction_edge_eV": 0.153, "optical_mass_in_electron_masses": 0.736, "unscreened_plasma_energy_eV": 1.4}, "undoped_with_rigid_bands": {"fermi_level_above_the_conduction_edge_eV": 0.151, "optical_mass_in_electron_masses": 0.732, "unscreened_plasma_energy_eV": 1.4, "states_at_the_fermi_level_per_eV_cm3": 1.3e+22}, "rigid_bands'_change_with_spin_orbit_coupling": {"fermi_level's_depth_eV": 0.01, "optical_mass_percent": 2}}, "band_at_the_fermi_surface": {"slope_over_the_undoped_band's": 0.98, "at_each_pair_of_k_points": [0.98, 0.98, 0.98, 0.98], "with_only_the_seven_nearest_put_down_to_the_array": 0.98, "with_the_array's_own_slowing": 0.98, "weight_kept_percent": 99, "on_the_dopant_percent": 0.3, "on_the_replaced_atom_when_undoped_percent": 0.1}, "dopant's_own_levels": [{"shell": "f", "lies": "in the conduction band", "mean_eV": 4.93, "range_eV": [4.71, 5.04], "filled_percent": 0, "on_the_dopant_percent": 77}], "energies_looked_at_eV": [-1.2, 5.0]}, "TASK, a meta-GGA made for band gaps": {"k_mesh": "6×6×6, through Γ", "spin": "It was run without spin.", "outcome": "Each dopant gives 1 free electron to the host's conduction band, or 1.0×10²¹ cm⁻³.", "undoped_gap_eV": 2.707, "gap_change_eV": 0.131, "conduction_edge": {"shift_eV": 0.068, "weight_kept_percent": 100, "on_the_dopant_percent": 0.2}, "valence_edge": {"shift_eV": -0.062, "weight_kept_percent": 99, "on_the_dopant_percent": 0.2}, "free_electrons": {"with_the_dopant": {"fermi_level_above_the_conduction_edge_eV": 0.137, "fermi_level_above_the_valence_edge_eV": 2.975, "optical_mass_in_electron_masses": 0.769, "unscreened_plasma_energy_eV": 1.37}, "undoped_in_a_uniform_background": {"gap_change_eV": 0.101, "fermi_level_above_the_conduction_edge_eV": 0.14, "optical_mass_in_electron_masses": 0.759, "unscreened_plasma_energy_eV": 1.38}, "undoped_with_rigid_bands": {"fermi_level_above_the_conduction_edge_eV": 0.137, "optical_mass_in_electron_masses": 0.757, "unscreened_plasma_energy_eV": 1.38, "states_at_the_fermi_level_per_eV_cm3": 1.5e+22}}, "band_at_the_fermi_surface": {"slope_over_the_undoped_band's": 0.98, "at_each_pair_of_k_points": [0.98, 0.99, 0.99, 0.98], "with_only_the_seven_nearest_put_down_to_the_array": 0.98, "with_the_array's_own_slowing": 0.98, "weight_kept_percent": 99, "on_the_dopant_percent": 0.3, "on_the_replaced_atom_when_undoped_percent": 0.1}, "dopant's_own_levels": [{"shell": "f", "lies": "in the conduction band", "mean_eV": 5.45, "range_eV": [5.23, 5.56], "filled_percent": 0, "on_the_dopant_percent": 82}], "energies_looked_at_eV": [-1.2, 5.6]}, "LAK, a meta-GGA made for gaps and bonding": {"k_mesh": "6×6×6, through Γ", "spin": "It was run without spin.", "outcome": "Each dopant gives 1 free electron to the host's conduction band, or 1.0×10²¹ cm⁻³.", "undoped_gap_eV": 2.494, "gap_change_eV": 0.117, "conduction_edge": {"shift_eV": 0.058, "weight_kept_percent": 100, "on_the_dopant_percent": 0.2}, "valence_edge": {"shift_eV": -0.059, "weight_kept_percent": 99, "on_the_dopant_percent": 0.2}, "free_electrons": {"with_the_dopant": {"fermi_level_above_the_conduction_edge_eV": 0.147, "fermi_level_above_the_valence_edge_eV": 2.758, "optical_mass_in_electron_masses": 0.778, "unscreened_plasma_energy_eV": 1.36}, "undoped_in_a_uniform_background": {"gap_change_eV": 0.09, "fermi_level_above_the_conduction_edge_eV": 0.149, "optical_mass_in_electron_masses": 0.768, "unscreened_plasma_energy_eV": 1.37}, "undoped_with_rigid_bands": {"fermi_level_above_the_conduction_edge_eV": 0.147, "optical_mass_in_electron_masses": 0.765, "unscreened_plasma_energy_eV": 1.37, "states_at_the_fermi_level_per_eV_cm3": 1.3e+22}}, "band_at_the_fermi_surface": {"slope_over_the_undoped_band's": 0.98, "at_each_pair_of_k_points": [0.98, 0.98, 0.98, 0.98], "with_only_the_seven_nearest_put_down_to_the_array": 0.98, "with_the_array's_own_slowing": 0.98, "weight_kept_percent": 99, "on_the_dopant_percent": 0.3, "on_the_replaced_atom_when_undoped_percent": 0.1}, "dopant's_own_levels": [{"shell": "f", "lies": "in the conduction band", "mean_eV": 5.18, "range_eV": [4.95, 5.29], "filled_percent": 0, "on_the_dopant_percent": 79}], "energies_looked_at_eV": [-1.2, 5.3]}, "agreement": "The methods agree on the number of free carriers. At the undoped lattice the gap widens in HSE06, r²SCAN, TASK and LAK. Against the rigid bands', the optical mass changes by no more than 8% in HSE06, r²SCAN, TASK and LAK."}, "run_times": ["PBEsol relaxation of a doped cell in VASP, 6 runs (80 atoms): 627 to 2,588 s each on 8 vCPUs (AMD EPYC, Intel Xeon).", "r²SCAN relaxation of a doped cell in VASP, 3 runs (80 atoms): 1,329 to 9,473 s each on 32 vCPUs (AMD EPYC, Intel Xeon).", "r²SCAN bands of the doped cell in VASP (80 atoms): 1,304 s on 32 vCPUs (AMD EPYC).", "r²SCAN stress of the doped cell in VASP (80 atoms): 2,116 s on 32 vCPUs (AMD EPYC).", "r²SCAN stress of the undoped cell in VASP (80 atoms): 1,286 s on 32 vCPUs (AMD EPYC).", "r²SCAN bands of the undoped cell in VASP (80 atoms): 695 s on 32 vCPUs (AMD EPYC).", "r²SCAN bands of the undoped cell with carriers in a uniform background in VASP (80 atoms): 1,858 s on 32 vCPUs (AMD EPYC).", "TASK bands of the doped cell in VASP (80 atoms): 1,878 s on 32 vCPUs (AMD EPYC).", "TASK bands of the undoped cell in VASP (80 atoms): 1,466 s on 32 vCPUs (Intel Xeon).", "TASK bands of the undoped cell with carriers in a uniform background in VASP (80 atoms): 1,407 s on 32 vCPUs (Intel Xeon).", "LAK bands of the doped cell in VASP (80 atoms): 2,275 s on 32 vCPUs (Intel Xeon).", "LAK bands of the undoped cell in VASP (80 atoms): 1,266 s on 32 vCPUs (AMD EPYC).", "LAK bands of the undoped cell with carriers in a uniform background in VASP (80 atoms): 1,211 s on 32 vCPUs (AMD EPYC).", "HSE06 bands of the doped cell in VASP (80 atoms): 10,528 s on 32 vCPUs (AMD EPYC).", "HSE06 bands of the undoped cell in VASP (80 atoms): 11,108 s on 32 vCPUs (AMD EPYC).", "HSE06 bands of the undoped cell with carriers in a uniform background in VASP (80 atoms): 12,364 s on 32 vCPUs (AMD EPYC)."]}